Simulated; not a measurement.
{"material": "amorphous Ga₀.₈Sc₀.₂O₁.₀₉N₀.₂₇ on GaN", "family": "amorphous insulators on GaN and silicon carbide", "design": {"channel": "GaN", "host": "Ga", "guest": "Sc", "share": 0.2, "nitrogen": 0.2}, "what": "one periodic stack of amorphous Ga₀.₈Sc₀.₂O₁.₀₉N₀.₂₇ and GaN(0001), with two interfaces", "formula": "Ga164Sc11H18N137O66", "method": "Quenched from the melt with the learned potential PET-MAD, and partly relaxed in r²SCAN with the channel's inner planes held. The barriers use this stack's line-up, HSE06 edges for the channel, and dielectric-dependent PBE0 edges for the vibrating glass. The channel is two mirrored halves, whose backs are capped with hydrogen and face each other across a gap.", "check_against_measurements": {"summary": "Barriers for holes were compared with 18 photoemission values from three groups, mostly of simple oxides on GaN. A change of insulator within one group's values was 0.63 eV off, against 1.03 eV for predicting no change, but among the metal oxides alone it was hardly better than predicting no change. Barriers for electrons failed the same check (1.6 eV off, no better than no change), and oxynitrides, the interface's own dipole and the other properties are unchecked.", "properties": {"barrier for holes": {"bar": "missed, with an error in a change of 0.63 eV, where 0.5 was allowed and predicting no change gives 1.03", "least_change_taken_as_resolved": "0.65 eV"}}, "failed": {"barrier for electrons": "an error in a change of 1.63 eV, against a bar of 0.50 and 1.60 for predicting no change"}}, "known_limit": "Against 12 measured cases on GaN and SiC, ten of this method's conduction edges were within about 0.8 eV, as often high as low. MgO's was about 3 eV too low, and that of an oxide of Al and Ti 1.5 eV too high. So a change in the barrier for electrons between insulators was no better than predicting none.", "caveats": ["By our own rule, a cell is partly crystallised if its cations' strongest Bragg peak is over half a perfect crystal's. Glassy ones have 0.15 to 0.4 of it, and some lie between.", "The hybrid's gaps of these glasses can miss those of real films by about 2 eV either way. Silica's is 9.9 eV against a measured 8.9 (Afanas'ev and Stesmans, 2000), and MgO's barriers on GaN are 2.3 eV for holes and 0.1 for electrons, against a measured 1.2 and 2.8 (Supardan and colleagues, 2019)."], "against_photoemission": "This very pair wasn't compared. In the check's Ga₂O₃ on GaN, the insulator's conduction edge over the channel's valence edge is 0.38 eV below one group's measured value, and the barrier for holes is within 0.1 eV of one group's measured value. Nitrogen moves the valence edge, and this design may miss by another amount.", "quench_ps": 13.8, "partly_crystallised": false, "strongest_bragg_peak_of_the_cations": 0.309, "barriers_ev": {"electrons": 0.341, "holes": 0.593}, "r2scan_gap_at_one_k_point_ev": 2.131, "largest_force_left_ev_angstrom": 0.079, "structure_from_learned_potential": {"lattice_angstrom": [[9.567, 5.524, 0.0], [-9.567, 5.524, 0.0], [0.0, 0.0, 46.816]], "sites_fractional": [["Ga", 0.9955, 0.4997, 0.6015], ["Ga", 0.1684, 0.8341, 0.5962], ["Ga", 0.0048, 0.0013, 0.5968], ["Ga", 0.1724, 0.3384, 0.6033], ["Ga", 0.3331, 0.668, 0.5984], ["Ga", 0.3335, 0.1659, 0.5974], ["Ga", 0.5013, 0.503, 0.5984], ["Ga", 0.6701, 0.833, 0.5988], ["Ga", 0.5016, 0.9994, 0.5994], ["Ga", 0.6658, 0.3355, 0.5976], ["Ga", 0.8325, 0.6668, 0.5986], ["Ga", 0.8394, 0.1688, 0.5979], ["N", 0.1648, 0.6641, 0.5854], ["N", 0.3377, 0.0012, 0.5846], ["N", 0.1691, 0.1732, 0.5858], ["N", 0.3312, 0.5007, 0.5863], ["N", 0.502, 0.8335, 0.5856], ["N", 0.4999, 0.3331, 0.5847], ["N", 0.6676, 0.6676, 0.5846], ["N", 0.8361, 0.0003, 0.5852], ["N", 0.6694, 0.1683, 0.5863], ["N", 0.832, 0.4999, 0.5853], ["N", 1.0, 0.8328, 0.5847], ["N", 0.0067, 0.338, 0.5869], ["Ga", 0.1659, 0.6653, 0.5438], ["Ga", 0.3345, 0.0004, 0.5432], ["Ga", 0.1672, 0.1689, 0.5439], ["Ga", 0.3321, 0.4992, 0.5442], ["Ga", 0.5002, 0.8332, 0.5439], ["Ga", 0.5002, 0.3335, 0.5433], ["Ga", 0.6668, 0.6667, 0.5435], ["Ga", 0.8332, 0.9997, 0.5435], ["Ga", 0.6669, 0.1668, 0.5439], ["Ga", 0.8339, 0.5002, 0.5438], ["Ga", 0.9995, 0.8328, 0.5431], ["Ga", 0.0023, 0.3351, 0.5447], ["N", 0.0, 0.5, 0.5302], ["N", 0.1667, 0.8333, 0.5302], ["N", 0.0, 0.0, 0.5302], ["N", 0.1667, 0.3333, 0.5302], ["N", 0.3333, 0.6667, 0.5302], ["N", 0.3333, 0.1667, 0.5302], ["N", 0.5, 0.5, 0.5302], ["N", 0.6667, 0.8333, 0.5302], ["N", 0.5, 0.0, 0.5302], ["N", 0.6667, 0.3333, 0.5302], ["N", 0.8333, 0.6667, 0.5302], ["N", 0.8333, 0.1667, 0.5302], ["Ga", 0.0, 0.5, 0.4884], ["Ga", 0.1667, 0.8333, 0.4884], ["Ga", 0.0, 0.0, 0.4884], ["Ga", 0.1667, 0.3333, 0.4884], ["Ga", 0.3333, 0.6667, 0.4884], ["Ga", 0.3333, 0.1667, 0.4884], ["Ga", 0.5, 0.5, 0.4884], ["Ga", 0.6667, 0.8333, 0.4884], ["Ga", 0.5, 0.0, 0.4884], ["Ga", 0.6667, 0.3333, 0.4884], ["Ga", 0.8333, 0.6667, 0.4884], ["Ga", 0.8333, 0.1667, 0.4884], ["N", 0.1667, 0.6667, 0.4747], ["N", 0.3333, 1.0, 0.4747], ["N", 0.1667, 0.1667, 0.4747], ["N", 0.3333, 0.5, 0.4747], ["N", 0.5, 0.8333, 0.4747], ["N", 0.5, 0.3333, 0.4747], ["N", 0.6667, 0.6667, 0.4747], ["N", 0.8333, 1.0, 0.4747], ["N", 0.6667, 0.1667, 0.4747], ["N", 0.8333, 0.5, 0.4747], ["N", 0.0, 0.8333, 0.4747], ["N", 1.0, 0.3333, 0.4747], ["Ga", 0.1667, 0.6667, 0.4329], ["Ga", 0.3333, 1.0, 0.4329], ["Ga", 0.1667, 0.1667, 0.4329], ["Ga", 0.3333, 0.5, 0.4329], ["Ga", 0.5, 0.8333, 0.4329], ["Ga", 0.5, 0.3333, 0.4329], ["Ga", 0.6667, 0.6667, 0.4329], ["Ga", 0.8333, 1.0, 0.4329], ["Ga", 0.6667, 0.1667, 0.4329], ["Ga", 0.8333, 0.5, 0.4329], ["Ga", 0.0, 0.8333, 0.4329], ["Ga", 1.0, 0.3333, 0.4329], ["N", 0.0, 0.5, 0.4192], ["N", 0.1667, 0.8333, 0.4192], ["N", 0.0, 0.0, 0.4192], ["N", 0.1667, 0.3333, 0.4192], ["N", 0.3333, 0.6667, 0.4192], ["N", 0.3333, 0.1667, 0.4192], ["N", 0.5, 0.5, 0.4192], ["N", 0.6667, 0.8333, 0.4192], ["N", 0.5, 0.0, 0.4192], ["N", 0.6667, 0.3333, 0.4192], ["N", 0.8333, 0.6667, 0.4192], ["N", 0.8333, 0.1667, 0.4192], ["Ga", 0.0, 0.5, 0.3774], ["Ga", 0.1667, 0.8333, 0.3774], ["Ga", 0.0, 0.0, 0.3774], ["Ga", 0.1667, 0.3333, 0.3774], ["Ga", 0.3333, 0.6667, 0.3774], ["Ga", 0.3333, 0.1667, 0.3774], ["Ga", 0.5, 0.5, 0.3774], ["Ga", 0.6667, 0.8333, 0.3774], ["Ga", 0.5, 0.0, 0.3774], ["Ga", 0.6667, 0.3333, 0.3774], ["Ga", 0.8333, 0.6667, 0.3774], ["Ga", 0.8333, 0.1667, 0.3774], ["N", 0.1667, 0.6667, 0.3637], ["N", 0.3333, 1.0, 0.3637], ["N", 0.1667, 0.1667, 0.3637], ["N", 0.3333, 0.5, 0.3637], ["N", 0.5, 0.8333, 0.3637], ["N", 0.5, 0.3333, 0.3637], ["N", 0.6667, 0.6667, 0.3637], ["N", 0.8333, 1.0, 0.3637], ["N", 0.6667, 0.1667, 0.3637], ["N", 0.8333, 0.5, 0.3637], ["N", 0.0, 0.8333, 0.3637], ["N", 1.0, 0.3333, 0.3637], ["H", 0.3333, 1.0, 0.342], ["H", 0.1667, 0.1667, 0.342], ["H", 0.3333, 0.5, 0.342], ["H", 0.5, 0.8333, 0.342], ["H", 0.6667, 0.6667, 0.342], ["H", 0.6667, 0.1667, 0.342], ["H", 0.8333, 0.5, 0.342], ["H", 0.0, 0.8333, 0.342], ["H", 1.0, 0.3333, 0.342], ["Ga", 0.9964, 0.4955, 0.0003], ["Ga", 0.1671, 0.8278, 0.9979], ["Ga", 0.9976, 0.9936, 0.0004], ["Ga", 0.1661, 0.3311, 0.001], ["Ga", 0.3302, 0.661, 0.9967], ["Ga", 0.333, 0.1623, 0.0009], ["Ga", 0.4993, 0.4997, 0.0019], ["Ga", 0.6653, 0.8285, 0.9974], ["Ga", 0.4985, 0.993, 0.0006], ["Ga", 0.6629, 0.327, 0.0027], ["Ga", 0.8348, 0.6655, 0.0014], ["Ga", 0.8333, 0.1634, 0.9994], ["N", 0.1656, 0.6617, 0.0128], ["N", 0.331, 0.9938, 0.0134], ["N", 0.1644, 0.1626, 0.0136], ["N", 0.3312, 0.4987, 0.0137], ["N", 0.4976, 0.8254, 0.0128], ["N", 0.4969, 0.3305, 0.0145], ["N", 0.6689, 0.6668, 0.0142], ["N", 0.8312, 0.9957, 0.0129], ["N", 0.6651, 0.1602, 0.0142], ["N", 0.8304, 0.4967, 0.0144], ["N", 0.0035, 0.8305, 0.0137], ["N", 0.9986, 0.3304, 0.0136], ["Ga", 0.1674, 0.6665, 0.0547], ["Ga", 0.3327, 0.9985, 0.0552], ["Ga", 0.1663, 0.1661, 0.0554], ["Ga", 0.3329, 0.5007, 0.0553], ["Ga", 0.4997, 0.8314, 0.0546], ["Ga", 0.4994, 0.3331, 0.056], ["Ga", 0.6675, 0.6677, 0.0555], ["Ga", 0.8325, 0.9991, 0.0548], ["Ga", 0.6665, 0.1652, 0.0557], ["Ga", 0.8334, 0.5, 0.0559], ["Ga", 0.0015, 0.8334, 0.0554], ["Ga", 0.9996, 0.333, 0.0554], ["N", 0.0, 0.5, 0.0691], ["N", 0.1667, 0.8333, 0.0691], ["N", 0.0, 0.0, 0.0691], ["N", 0.1667, 0.3333, 0.0691], ["N", 0.3333, 0.6667, 0.0691], ["N", 0.3333, 0.1667, 0.0691], ["N", 0.5, 0.5, 0.0691], ["N", 0.6667, 0.8333, 0.0691], ["N", 0.5, 0.0, 0.0691], ["N", 0.6667, 0.3333, 0.0691], ["N", 0.8333, 0.6667, 0.0691], ["N", 0.8333, 0.1667, 0.0691], ["Ga", 0.0, 0.5, 0.111], ["Ga", 0.1667, 0.8333, 0.111], ["Ga", 0.0, 0.0, 0.111], ["Ga", 0.1667, 0.3333, 0.111], ["Ga", 0.3333, 0.6667, 0.111], ["Ga", 0.3333, 0.1667, 0.111], ["Ga", 0.5, 0.5, 0.111], ["Ga", 0.6667, 0.8333, 0.111], ["Ga", 0.5, 0.0, 0.111], ["Ga", 0.6667, 0.3333, 0.111], ["Ga", 0.8333, 0.6667, 0.111], ["Ga", 0.8333, 0.1667, 0.111], ["N", 0.1667, 0.6667, 0.1246], ["N", 0.3333, 1.0, 0.1246], ["N", 0.1667, 0.1667, 0.1246], ["N", 0.3333, 0.5, 0.1246], ["N", 0.5, 0.8333, 0.1246], ["N", 0.5, 0.3333, 0.1246], ["N", 0.6667, 0.6667, 0.1246], ["N", 0.8333, 1.0, 0.1246], ["N", 0.6667, 0.1667, 0.1246], ["N", 0.8333, 0.5, 0.1246], ["N", 0.0, 0.8333, 0.1246], ["N", 1.0, 0.3333, 0.1246], ["Ga", 0.1667, 0.6667, 0.1664], ["Ga", 0.3333, 1.0, 0.1664], ["Ga", 0.1667, 0.1667, 0.1664], ["Ga", 0.3333, 0.5, 0.1664], ["Ga", 0.5, 0.8333, 0.1664], ["Ga", 0.5, 0.3333, 0.1664], ["Ga", 0.6667, 0.6667, 0.1664], ["Ga", 0.8333, 1.0, 0.1664], ["Ga", 0.6667, 0.1667, 0.1664], ["Ga", 0.8333, 0.5, 0.1664], ["Ga", 0.0, 0.8333, 0.1664], ["Ga", 1.0, 0.3333, 0.1664], ["N", 0.0, 0.5, 0.1801], ["N", 0.1667, 0.8333, 0.1801], ["N", 0.0, 0.0, 0.1801], ["N", 0.1667, 0.3333, 0.1801], ["N", 0.3333, 0.6667, 0.1801], ["N", 0.3333, 0.1667, 0.1801], ["N", 0.5, 0.5, 0.1801], ["N", 0.6667, 0.8333, 0.1801], ["N", 0.5, 0.0, 0.1801], ["N", 0.6667, 0.3333, 0.1801], ["N", 0.8333, 0.6667, 0.1801], ["N", 0.8333, 0.1667, 0.1801], ["Ga", 0.0, 0.5, 0.2219], ["Ga", 0.1667, 0.8333, 0.2219], ["Ga", 0.0, 0.0, 0.2219], ["Ga", 0.1667, 0.3333, 0.2219], ["Ga", 0.3333, 0.6667, 0.2219], ["Ga", 0.3333, 0.1667, 0.2219], ["Ga", 0.5, 0.5, 0.2219], ["Ga", 0.6667, 0.8333, 0.2219], ["Ga", 0.5, 0.0, 0.2219], ["Ga", 0.6667, 0.3333, 0.2219], ["Ga", 0.8333, 0.6667, 0.2219], ["Ga", 0.8333, 0.1667, 0.2219], ["N", 0.1667, 0.6667, 0.2356], ["N", 0.3333, 1.0, 0.2356], ["N", 0.1667, 0.1667, 0.2356], ["N", 0.3333, 0.5, 0.2356], ["N", 0.5, 0.8333, 0.2356], ["N", 0.5, 0.3333, 0.2356], ["N", 0.6667, 0.6667, 0.2356], ["N", 0.8333, 1.0, 0.2356], ["N", 0.6667, 0.1667, 0.2356], ["N", 0.8333, 0.5, 0.2356], ["N", 0.0, 0.8333, 0.2356], ["N", 1.0, 0.3333, 0.2356], ["H", 0.3333, 1.0, 0.2574], ["H", 0.1667, 0.1667, 0.2574], ["H", 0.3333, 0.5, 0.2574], ["H", 0.5, 0.8333, 0.2574], ["H", 0.6667, 0.6667, 0.2574], ["H", 0.6667, 0.1667, 0.2574], ["H", 0.8333, 0.5, 0.2574], ["H", 0.0, 0.8333, 0.2574], ["H", 1.0, 0.3333, 0.2574], ["N", 0.332, 0.6539, 0.9546], ["Sc", 0.2624, 0.4029, 0.8071], ["Ga", 0.5848, 0.3255, 0.8518], ["Ga", 0.4814, 0.3292, 0.651], ["O", 0.0242, 0.854, 0.6813], ["Ga", 0.4507, 0.8307, 0.8751], ["Ga", 0.1002, 0.4032, 0.7359], ["O", 0.3264, 0.8136, 0.7373], ["O", 0.2693, 0.6672, 0.8792], ["Ga", 0.4746, 0.3038, 0.7615], ["Ga", 0.3328, 0.7031, 0.709], ["Ga", 0.3125, 0.0315, 0.8773], ["O", 0.0715, 0.4275, 0.9132], ["Ga", 0.9944, 0.1498, 0.6546], ["N", 0.8775, 0.0072, 0.7916], ["Ga", 0.6555, 0.8251, 0.7155], ["Ga", 0.4147, 0.5518, 0.7495], ["O", 0.8296, 0.9137, 0.7318], ["O", 0.8672, 0.9701, 0.912], ["O", 0.0738, 0.0535, 0.7514], ["O", 0.41, 0.951, 0.8555], ["O", 0.8813, 0.0191, 0.6811], ["O", 0.5101, 0.8487, 0.9122], ["N", 0.9884, 0.5204, 0.6414], ["O", 0.509, 0.8189, 0.6913], ["O", 0.6507, 0.314, 0.9634], ["Ga", 0.9913, 0.6492, 0.9425], ["Sc", 0.6906, 0.1754, 0.6574], ["O", 0.9559, 0.2246, 0.7273], ["O", 0.6565, 0.6825, 0.8081], ["Ga", 0.3609, 0.563, 0.8741], ["Ga", 0.5048, 0.6628, 0.9404], ["O", 0.0328, 0.8867, 0.7972], ["O", 0.3809, 0.588, 0.7883], ["O", 0.3333, 0.157, 0.637], ["O", 0.4789, 0.4778, 0.6361], ["O", 0.852, 0.5077, 0.798], ["Ga", 0.322, 0.1762, 0.8221], ["Ga", 0.4834, 0.8846, 0.7573], ["O", 0.136, 0.6819, 0.7904], ["O", 0.0725, 0.3839, 0.8142], ["O", 0.839, 0.6911, 0.7595], ["O", 0.2906, 0.0165, 0.6872], ["O", 0.5318, 0.9965, 0.639], ["O", 0.6607, 0.3385, 0.7624], ["N", 0.3129, 0.0133, 0.803], ["Ga", 0.1666, 0.1523, 0.949], ["O", 0.9824, 0.4398, 0.8602], ["O", 0.9708, 0.1352, 0.8592], ["O", 0.8198, 0.6648, 0.638], ["N", 0.4393, 0.3556, 0.6887], ["O", 0.1605, 0.3197, 0.6464], ["Ga", 0.3639, 0.3236, 0.8957], ["O", 0.1901, 0.7128, 0.6895], ["N", 0.6704, 0.8256, 0.9565], ["O", 0.0791, 0.7194, 0.8425], ["O", 0.7234, 0.658, 0.9144], ["Ga", 0.7966, 0.5648, 0.8917], ["Ga", 0.7332, 0.0379, 0.782], ["O", 0.1562, 0.1763, 0.8119], ["N", 0.3846, 0.5017, 0.91], ["O", 0.7059, 0.2071, 0.6959], ["O", 0.8307, 0.1719, 0.96], ["O", 0.978, 0.4694, 0.7401], ["O", 0.1069, 0.8365, 0.7426], ["N", 0.5423, 0.4882, 0.746], ["Ga", 0.1746, 0.9883, 0.6552], ["O", 0.6553, 0.0297, 0.7447], ["N", 0.1256, 0.9873, 0.8668], ["O", 0.7628, 0.5005, 0.6927], ["O", 0.4317, 0.3408, 0.7996], ["Sc", 0.707, 0.0077, 0.9309], ["Ga", 0.5168, 0.7354, 0.8109], ["Ga", 0.6754, 0.6742, 0.8491], ["Sc", 0.7787, 0.2509, 0.7347], ["O", 0.5297, 0.7455, 0.745], ["O", 0.1758, 0.3444, 0.7656], ["Ga", 0.8331, 0.5219, 0.6574], ["Sc", 0.0189, 0.5343, 0.8206], ["Ga", 0.6128, 0.5103, 0.7068], ["O", 0.6747, 0.6952, 0.6934], ["O", 0.8544, 0.6792, 0.9609], ["N", 0.515, 0.7144, 0.8527], ["N", 0.2769, 0.5073, 0.7147], ["Ga", 0.2229, 0.4696, 0.9352], ["O", 0.8545, 0.1745, 0.6375], ["O", 0.1833, 0.845, 0.6354], ["O", 0.8239, 0.2304, 0.7799], ["O", 0.6742, 0.1633, 0.9185], ["O", 0.8607, 0.8125, 0.8544], ["N", 0.9998, 0.6765, 0.9004], ["O", 0.3323, 0.6903, 0.6387], ["Ga", 0.8126, 0.3169, 0.9417], ["O", 0.6683, 0.8265, 0.6383], ["O", 0.3244, 0.1514, 0.9614], ["Ga", 0.733, 0.3108, 0.7964], ["Ga", 0.0529, 0.3219, 0.8525], ["O", 0.9679, 0.486, 0.961], ["Ga", 0.4848, 0.0277, 0.819], ["O", 0.2525, 0.4035, 0.853], ["Ga", 0.017, 0.7966, 0.87], ["O", 0.1588, 0.1858, 0.6959], ["O", 0.0239, 0.0082, 0.6368], ["Ga", 0.9052, 0.8804, 0.766], ["N", 0.3641, 0.1403, 0.7433], ["Ga", 0.8276, 0.8235, 0.9395], ["Ga", 0.2741, 0.3772, 0.6836], ["O", 0.7953, 0.4516, 0.9204], ["Ga", 0.0254, 0.0603, 0.8894], ["O", 0.6562, 0.3356, 0.6393], ["Ga", 0.5124, 0.8267, 0.6522], ["O", 0.487, 0.9818, 0.9609], ["Sc", 0.9786, 0.9889, 0.8294], ["N", 0.5429, 0.9132, 0.7974], ["N", 0.6177, 0.2167, 0.8264], ["O", 0.1817, 0.1911, 0.9102], ["Ga", 0.9813, 0.0773, 0.7159], ["O", 0.0076, 0.9879, 0.9604], ["Sc", 0.9938, 0.6356, 0.7598], ["Ga", 0.3299, 0.1771, 0.7073], ["N", 0.689, 0.5144, 0.8585], ["Sc", 0.6373, 0.4728, 0.9402], ["Sc", 0.6899, 0.554, 0.7824], ["Ga", 0.046, 0.1676, 0.7783], ["Ga", 0.3468, 0.8311, 0.9394], ["Ga", 0.1578, 0.676, 0.6513], ["O", 0.166, 0.7925, 0.9576], ["O", 0.5145, 0.5198, 0.9629], ["Sc", 0.4932, 0.1453, 0.936], ["Ga", 0.0794, 0.5631, 0.8896], ["N", 0.3919, 0.2231, 0.8619], ["O", 0.1744, 0.3195, 0.9612], ["Sc", 0.833, 0.8151, 0.6658], ["Ga", 0.1585, 0.8349, 0.8117], ["Ga", 0.2173, 0.0041, 0.7639], ["O", 0.501, 0.3124, 0.9158], ["O", 0.3465, 0.9766, 0.9124], ["Ga", 0.159, 0.8501, 0.7055]]}, "structure_after_r2scan": {"lattice_angstrom": [[9.567, 5.524, 0.0], [-9.567, 5.524, 0.0], [0.0, 0.0, 46.816]], "sites_fractional": [["Ga", 0.9935, 0.5, 0.6021], ["Ga", 0.1681, 0.8357, 0.5966], ["Ga", 0.0036, 0.0024, 0.5976], ["Ga", 0.1712, 0.3392, 0.6037], ["Ga", 0.3311, 0.6679, 0.5986], ["Ga", 0.3325, 0.1667, 0.5981], ["Ga", 0.5009, 0.5034, 0.5987], ["Ga", 0.6692, 0.8332, 0.5992], ["Ga", 0.5012, 0.0003, 0.5993], ["Ga", 0.6641, 0.336, 0.5983], ["Ga", 0.8317, 0.6678, 0.5993], ["Ga", 0.8392, 0.1695, 0.5989], ["N", 0.1632, 0.6649, 0.5856], ["N", 0.3373, 0.0025, 0.5848], ["N", 0.1682, 0.1734, 0.586], ["N", 0.3308, 0.5013, 0.5864], ["N", 0.5009, 0.8337, 0.5856], ["N", 0.4987, 0.3332, 0.5849], ["N", 0.6673, 0.6682, 0.5848], ["N", 0.8354, 0.0012, 0.5856], ["N", 0.6697, 0.1696, 0.5865], ["N", 0.8304, 0.5005, 0.5856], ["N", 0.9994, 0.8342, 0.585], ["N", 0.0056, 0.3388, 0.5872], ["Ga", 0.1657, 0.6654, 0.544], ["Ga", 0.3345, 0.0007, 0.5434], ["Ga", 0.1671, 0.1689, 0.5441], ["Ga", 0.332, 0.4992, 0.5444], ["Ga", 0.5001, 0.8332, 0.5439], ["Ga", 0.5001, 0.3335, 0.5436], ["Ga", 0.6668, 0.6668, 0.5437], ["Ga", 0.8333, 0.9999, 0.5438], ["Ga", 0.6672, 0.1672, 0.5442], ["Ga", 0.8336, 0.5003, 0.544], ["Ga", 0.9992, 0.833, 0.5435], ["Ga", 0.0022, 0.3352, 0.545], ["N", 0.0, 0.5, 0.5302], ["N", 0.1667, 0.8333, 0.5302], ["N", 0.0, 0.0, 0.5302], ["N", 0.1667, 0.3333, 0.5302], ["N", 0.3333, 0.6667, 0.5302], ["N", 0.3333, 0.1667, 0.5302], ["N", 0.5, 0.5, 0.5302], ["N", 0.6667, 0.8333, 0.5302], ["N", 0.5, 0.0, 0.5302], ["N", 0.6667, 0.3333, 0.5302], ["N", 0.8333, 0.6667, 0.5302], ["N", 0.8333, 0.1667, 0.5302], ["Ga", 0.0, 0.5, 0.4884], ["Ga", 0.1667, 0.8333, 0.4884], ["Ga", 0.0, 0.0, 0.4884], ["Ga", 0.1667, 0.3333, 0.4884], ["Ga", 0.3333, 0.6667, 0.4884], ["Ga", 0.3333, 0.1667, 0.4884], ["Ga", 0.5, 0.5, 0.4884], ["Ga", 0.6667, 0.8333, 0.4884], ["Ga", 0.5, 0.0, 0.4884], ["Ga", 0.6667, 0.3333, 0.4884], ["Ga", 0.8333, 0.6667, 0.4884], ["Ga", 0.8333, 0.1667, 0.4884], ["N", 0.1667, 0.6667, 0.4747], ["N", 0.3333, 1.0, 0.4747], ["N", 0.1667, 0.1667, 0.4747], ["N", 0.3333, 0.5, 0.4747], ["N", 0.5, 0.8333, 0.4747], ["N", 0.5, 0.3333, 0.4747], ["N", 0.6667, 0.6667, 0.4747], ["N", 0.8333, 1.0, 0.4747], ["N", 0.6667, 0.1667, 0.4747], ["N", 0.8333, 0.5, 0.4747], ["N", 0.0, 0.8333, 0.4747], ["N", 1.0, 0.3333, 0.4747], ["Ga", 0.1667, 0.6667, 0.4329], ["Ga", 0.3333, 1.0, 0.4329], ["Ga", 0.1667, 0.1667, 0.4329], ["Ga", 0.3333, 0.5, 0.4329], ["Ga", 0.5, 0.8333, 0.4329], ["Ga", 0.5, 0.3333, 0.4329], ["Ga", 0.6667, 0.6667, 0.4329], ["Ga", 0.8333, 1.0, 0.4329], ["Ga", 0.6667, 0.1667, 0.4329], ["Ga", 0.8333, 0.5, 0.4329], ["Ga", 0.0, 0.8333, 0.4329], ["Ga", 1.0, 0.3333, 0.4329], ["N", 0.0, 0.5, 0.4192], ["N", 0.1667, 0.8333, 0.4192], ["N", 0.0, 0.0, 0.4192], ["N", 0.1667, 0.3333, 0.4192], ["N", 0.3333, 0.6667, 0.4192], ["N", 0.3333, 0.1667, 0.4192], ["N", 0.5, 0.5, 0.4192], ["N", 0.6667, 0.8333, 0.4192], ["N", 0.5, 0.0, 0.4192], ["N", 0.6667, 0.3333, 0.4192], ["N", 0.8333, 0.6667, 0.4192], ["N", 0.8333, 0.1667, 0.4192], ["Ga", 0.0, 0.5, 0.3774], ["Ga", 0.1667, 0.8333, 0.3774], ["Ga", 0.0, 0.0, 0.3774], ["Ga", 0.1667, 0.3333, 0.3774], ["Ga", 0.3333, 0.6667, 0.3774], ["Ga", 0.3333, 0.1667, 0.3774], ["Ga", 0.5, 0.5, 0.3774], ["Ga", 0.6667, 0.8333, 0.3774], ["Ga", 0.5, 0.0, 0.3774], ["Ga", 0.6667, 0.3333, 0.3774], ["Ga", 0.8333, 0.6667, 0.3774], ["Ga", 0.8333, 0.1667, 0.3774], ["N", 0.1667, 0.6667, 0.3637], ["N", 0.3333, 1.0, 0.3637], ["N", 0.1667, 0.1667, 0.3637], ["N", 0.3333, 0.5, 0.3637], ["N", 0.5, 0.8333, 0.3637], ["N", 0.5, 0.3333, 0.3637], ["N", 0.6667, 0.6667, 0.3637], ["N", 0.8333, 1.0, 0.3637], ["N", 0.6667, 0.1667, 0.3637], ["N", 0.8333, 0.5, 0.3637], ["N", 0.0, 0.8333, 0.3637], ["N", 1.0, 0.3333, 0.3637], ["H", 0.3333, 1.0, 0.342], ["H", 0.1667, 0.1667, 0.342], ["H", 0.3333, 0.5, 0.342], ["H", 0.5, 0.8333, 0.342], ["H", 0.6667, 0.6667, 0.342], ["H", 0.6667, 0.1667, 0.342], ["H", 0.8333, 0.5, 0.342], ["H", 0.0, 0.8333, 0.342], ["H", 1.0, 0.3333, 0.342], ["Ga", 0.9965, 0.4981, 0.0002], ["Ga", 0.168, 0.8302, 0.9981], ["Ga", 0.9988, 0.9963, 0.0002], ["Ga", 0.1671, 0.3344, 0.001], ["Ga", 0.331, 0.6637, 0.9968], ["Ga", 0.3335, 0.1647, 0.0011], ["Ga", 0.5, 0.5022, 0.0018], ["Ga", 0.6659, 0.8313, 0.9973], ["Ga", 0.4996, 0.9961, 0.0005], ["Ga", 0.6637, 0.3299, 0.0026], ["Ga", 0.8354, 0.6682, 0.0015], ["Ga", 0.8338, 0.166, 0.9993], ["N", 0.1661, 0.6638, 0.0128], ["N", 0.3318, 0.996, 0.0135], ["N", 0.1651, 0.1654, 0.0137], ["N", 0.3323, 0.5013, 0.0138], ["N", 0.4984, 0.8282, 0.0128], ["N", 0.4976, 0.333, 0.0146], ["N", 0.6698, 0.6692, 0.0142], ["N", 0.8324, 0.9984, 0.0128], ["N", 0.6659, 0.1629, 0.0142], ["N", 0.8311, 0.4993, 0.0145], ["N", 0.0046, 0.8331, 0.0137], ["N", 0.9992, 0.3331, 0.0135], ["Ga", 0.1674, 0.6666, 0.0547], ["Ga", 0.3328, 0.9987, 0.0552], ["Ga", 0.1663, 0.1665, 0.0554], ["Ga", 0.3331, 0.5011, 0.0553], ["Ga", 0.4998, 0.8318, 0.0546], ["Ga", 0.4995, 0.3335, 0.0559], ["Ga", 0.6675, 0.668, 0.0555], ["Ga", 0.8325, 0.9994, 0.0547], ["Ga", 0.6666, 0.1655, 0.0556], ["Ga", 0.8334, 0.5004, 0.0558], ["Ga", 0.0015, 0.8336, 0.0553], ["Ga", 0.9996, 0.3333, 0.0552], ["N", 0.0, 0.5, 0.0691], ["N", 0.1667, 0.8333, 0.0691], ["N", 0.0, 0.0, 0.0691], ["N", 0.1667, 0.3333, 0.0691], ["N", 0.3333, 0.6667, 0.0691], ["N", 0.3333, 0.1667, 0.0691], ["N", 0.5, 0.5, 0.0691], ["N", 0.6667, 0.8333, 0.0691], ["N", 0.5, 0.0, 0.0691], ["N", 0.6667, 0.3333, 0.0691], ["N", 0.8333, 0.6667, 0.0691], ["N", 0.8333, 0.1667, 0.0691], ["Ga", 0.0, 0.5, 0.111], ["Ga", 0.1667, 0.8333, 0.111], ["Ga", 0.0, 0.0, 0.111], ["Ga", 0.1667, 0.3333, 0.111], ["Ga", 0.3333, 0.6667, 0.111], ["Ga", 0.3333, 0.1667, 0.111], ["Ga", 0.5, 0.5, 0.111], ["Ga", 0.6667, 0.8333, 0.111], ["Ga", 0.5, 0.0, 0.111], ["Ga", 0.6667, 0.3333, 0.111], ["Ga", 0.8333, 0.6667, 0.111], ["Ga", 0.8333, 0.1667, 0.111], ["N", 0.1667, 0.6667, 0.1246], ["N", 0.3333, 1.0, 0.1246], ["N", 0.1667, 0.1667, 0.1246], ["N", 0.3333, 0.5, 0.1246], ["N", 0.5, 0.8333, 0.1246], ["N", 0.5, 0.3333, 0.1246], ["N", 0.6667, 0.6667, 0.1246], ["N", 0.8333, 1.0, 0.1246], ["N", 0.6667, 0.1667, 0.1246], ["N", 0.8333, 0.5, 0.1246], ["N", 0.0, 0.8333, 0.1246], ["N", 1.0, 0.3333, 0.1246], ["Ga", 0.1667, 0.6667, 0.1664], ["Ga", 0.3333, 1.0, 0.1664], ["Ga", 0.1667, 0.1667, 0.1664], ["Ga", 0.3333, 0.5, 0.1664], ["Ga", 0.5, 0.8333, 0.1664], ["Ga", 0.5, 0.3333, 0.1664], ["Ga", 0.6667, 0.6667, 0.1664], ["Ga", 0.8333, 1.0, 0.1664], ["Ga", 0.6667, 0.1667, 0.1664], ["Ga", 0.8333, 0.5, 0.1664], ["Ga", 0.0, 0.8333, 0.1664], ["Ga", 1.0, 0.3333, 0.1664], ["N", 0.0, 0.5, 0.1801], ["N", 0.1667, 0.8333, 0.1801], ["N", 0.0, 0.0, 0.1801], ["N", 0.1667, 0.3333, 0.1801], ["N", 0.3333, 0.6667, 0.1801], ["N", 0.3333, 0.1667, 0.1801], ["N", 0.5, 0.5, 0.1801], ["N", 0.6667, 0.8333, 0.1801], ["N", 0.5, 0.0, 0.1801], ["N", 0.6667, 0.3333, 0.1801], ["N", 0.8333, 0.6667, 0.1801], ["N", 0.8333, 0.1667, 0.1801], ["Ga", 0.0, 0.5, 0.2219], ["Ga", 0.1667, 0.8333, 0.2219], ["Ga", 0.0, 0.0, 0.2219], ["Ga", 0.1667, 0.3333, 0.2219], ["Ga", 0.3333, 0.6667, 0.2219], ["Ga", 0.3333, 0.1667, 0.2219], ["Ga", 0.5, 0.5, 0.2219], ["Ga", 0.6667, 0.8333, 0.2219], ["Ga", 0.5, 0.0, 0.2219], ["Ga", 0.6667, 0.3333, 0.2219], ["Ga", 0.8333, 0.6667, 0.2219], ["Ga", 0.8333, 0.1667, 0.2219], ["N", 0.1667, 0.6667, 0.2356], ["N", 0.3333, 1.0, 0.2356], ["N", 0.1667, 0.1667, 0.2356], ["N", 0.3333, 0.5, 0.2356], ["N", 0.5, 0.8333, 0.2356], ["N", 0.5, 0.3333, 0.2356], ["N", 0.6667, 0.6667, 0.2356], ["N", 0.8333, 1.0, 0.2356], ["N", 0.6667, 0.1667, 0.2356], ["N", 0.8333, 0.5, 0.2356], ["N", 0.0, 0.8333, 0.2356], ["N", 1.0, 0.3333, 0.2356], ["H", 0.3333, 1.0, 0.2574], ["H", 0.1667, 0.1667, 0.2574], ["H", 0.3333, 0.5, 0.2574], ["H", 0.5, 0.8333, 0.2574], ["H", 0.6667, 0.6667, 0.2574], ["H", 0.6667, 0.1667, 0.2574], ["H", 0.8333, 0.5, 0.2574], ["H", 0.0, 0.8333, 0.2574], ["H", 1.0, 0.3333, 0.2574], ["N", 0.3331, 0.6595, 0.9549], ["Sc", 0.2554, 0.4119, 0.8072], ["Ga", 0.5829, 0.336, 0.8509], ["Ga", 0.4756, 0.3299, 0.6524], ["O", 0.0226, 0.8535, 0.6822], ["Ga", 0.4475, 0.841, 0.8752], ["Ga", 0.0892, 0.4148, 0.7358], ["O", 0.3152, 0.8295, 0.7349], ["O", 0.267, 0.6777, 0.8794], ["Ga", 0.4651, 0.3116, 0.7624], ["Ga", 0.329, 0.7106, 0.7092], ["Ga", 0.3114, 0.0427, 0.8775], ["O", 0.0725, 0.4376, 0.9131], ["Ga", 0.9959, 0.1521, 0.6564], ["N", 0.8622, 0.0156, 0.7942], ["Ga", 0.6429, 0.8255, 0.7153], ["Ga", 0.4052, 0.5584, 0.7497], ["O", 0.8043, 0.9289, 0.7347], ["O", 0.8677, 0.9796, 0.9123], ["O", 0.0498, 0.0666, 0.7523], ["O", 0.4087, 0.9632, 0.8561], ["O", 0.8748, 0.018, 0.6821], ["O", 0.5072, 0.8573, 0.9123], ["N", 0.9841, 0.5216, 0.642], ["O", 0.5032, 0.8223, 0.6904], ["O", 0.6519, 0.3207, 0.9634], ["Ga", 0.9919, 0.6574, 0.9425], ["Sc", 0.6875, 0.1755, 0.6575], ["O", 0.9438, 0.2401, 0.7254], ["O", 0.6498, 0.6926, 0.8086], ["Ga", 0.3591, 0.5736, 0.8743], ["Ga", 0.5051, 0.6674, 0.9402], ["O", 0.0353, 0.9064, 0.7965], ["O", 0.3747, 0.5967, 0.7885], ["O", 0.3304, 0.1584, 0.6377], ["O", 0.4826, 0.4812, 0.6364], ["O", 0.8455, 0.5173, 0.798], ["Ga", 0.3151, 0.1874, 0.823], ["Ga", 0.4671, 0.8966, 0.7573], ["O", 0.1297, 0.6939, 0.7906], ["O", 0.063, 0.39, 0.8146], ["O", 0.8279, 0.7048, 0.7616], ["O", 0.2856, 0.0271, 0.6887], ["O", 0.5295, 0.9976, 0.6387], ["O", 0.6504, 0.3418, 0.7625], ["N", 0.3088, 0.027, 0.8044], ["Ga", 0.1684, 0.159, 0.949], ["O", 0.9787, 0.452, 0.8606], ["O", 0.9709, 0.1471, 0.8601], ["O", 0.8189, 0.6676, 0.6386], ["N", 0.4293, 0.3605, 0.6896], ["O", 0.1586, 0.3241, 0.6462], ["Ga", 0.3663, 0.3339, 0.896], ["O", 0.186, 0.7182, 0.6895], ["N", 0.6699, 0.8304, 0.9565], ["O", 0.072, 0.7297, 0.8424], ["O", 0.724, 0.6655, 0.9146], ["Ga", 0.7964, 0.5725, 0.8914], ["Ga", 0.7191, 0.0461, 0.7822], ["O", 0.1491, 0.1874, 0.8119], ["N", 0.3848, 0.5108, 0.9099], ["O", 0.6932, 0.2072, 0.6959], ["O", 0.828, 0.1772, 0.9601], ["O", 0.9706, 0.4848, 0.7408], ["O", 0.0942, 0.8494, 0.7433], ["N", 0.5353, 0.4972, 0.7467], ["Ga", 0.1703, 0.9872, 0.6562], ["O", 0.6356, 0.0495, 0.7467], ["N", 0.1241, 0.9983, 0.8674], ["O", 0.7521, 0.4996, 0.6932], ["O", 0.4285, 0.3537, 0.8007], ["Sc", 0.7044, 0.0136, 0.9307], ["Ga", 0.5095, 0.7446, 0.8113], ["Ga", 0.6724, 0.6853, 0.8494], ["Sc", 0.7665, 0.2624, 0.7343], ["O", 0.5071, 0.753, 0.7435], ["O", 0.1608, 0.3552, 0.7661], ["Ga", 0.8268, 0.5214, 0.6581], ["Sc", 0.0133, 0.5448, 0.8207], ["Ga", 0.6041, 0.5134, 0.7075], ["O", 0.6743, 0.701, 0.6949], ["O", 0.8542, 0.6846, 0.9612], ["N", 0.5122, 0.7262, 0.853], ["N", 0.269, 0.5145, 0.7154], ["Ga", 0.2233, 0.4762, 0.9351], ["O", 0.8542, 0.1748, 0.6385], ["O", 0.1818, 0.8478, 0.6357], ["O", 0.8263, 0.2406, 0.7796], ["O", 0.6733, 0.1695, 0.9184], ["O", 0.8581, 0.8232, 0.8547], ["N", 0.9985, 0.687, 0.9009], ["O", 0.3276, 0.6907, 0.6387], ["Ga", 0.8122, 0.3233, 0.9412], ["O", 0.6655, 0.8272, 0.6386], ["O", 0.3248, 0.1564, 0.9618], ["Ga", 0.7321, 0.3201, 0.7959], ["Ga", 0.0485, 0.3332, 0.8531], ["O", 0.9653, 0.4919, 0.961], ["Ga", 0.4793, 0.0392, 0.8192], ["O", 0.2482, 0.4171, 0.8526], ["Ga", 0.0143, 0.8077, 0.8704], ["O", 0.1441, 0.1948, 0.6959], ["O", 0.0217, 0.0102, 0.6377], ["Ga", 0.8872, 0.892, 0.7675], ["N", 0.3391, 0.1507, 0.7455], ["Ga", 0.8272, 0.8304, 0.9392], ["Ga", 0.267, 0.3863, 0.6841], ["O", 0.7934, 0.4562, 0.9196], ["Ga", 0.027, 0.0723, 0.89], ["O", 0.6529, 0.3359, 0.6399], ["Ga", 0.5084, 0.8272, 0.6516], ["O", 0.4878, 0.9878, 0.9609], ["Sc", 0.9734, 0.0014, 0.8301], ["N", 0.5288, 0.9186, 0.7973], ["N", 0.6199, 0.2267, 0.8265], ["O", 0.1839, 0.2013, 0.9106], ["Ga", 0.9636, 0.0867, 0.7175], ["O", 0.0092, 0.9938, 0.9603], ["Sc", 0.9847, 0.6504, 0.7604], ["Ga", 0.3124, 0.1839, 0.7086], ["N", 0.6859, 0.5248, 0.8587], ["Sc", 0.6395, 0.4798, 0.9403], ["Sc", 0.6794, 0.5608, 0.7837], ["Ga", 0.0241, 0.1841, 0.7803], ["Ga", 0.3483, 0.837, 0.9393], ["Ga", 0.1529, 0.6782, 0.6517], ["O", 0.1672, 0.7975, 0.9579], ["O", 0.5149, 0.5243, 0.963], ["Sc", 0.4917, 0.1514, 0.936], ["Ga", 0.078, 0.5738, 0.8899], ["N", 0.3909, 0.235, 0.8622], ["O", 0.1757, 0.326, 0.9612], ["Sc", 0.834, 0.8178, 0.667], ["Ga", 0.1563, 0.8477, 0.8122], ["Ga", 0.1919, 0.0152, 0.7661], ["O", 0.5004, 0.3198, 0.9164], ["O", 0.3439, 0.9856, 0.9126], ["Ga", 0.1659, 0.859, 0.7078]]}, "definitions": "The barrier for holes is the channel's valence edge less the insulator's, and that for electrons is the insulator's conduction edge less the channel's. By our own rule, the glass's valence edge passes over one filled level for every 20 anions, which in oxides usually puts it 0.2 to 0.7 eV under the highest, and with nitrogen can put it further. Its conduction edge passes over up to as many empty levels that are spread over fewer than ten atoms.", "run_times": ["r²SCAN and HSE06 on the channel's crystal (4 atoms): 11 s on 16 vCPUs (Intel Xeon).", "melt, quench and vibrations of the glass with PET-MAD, 6 runs (123 atoms): 2,432 to 2,554 s each on 4 vCPUs (AMD EPYC).", "r²SCAN relaxation of the glass in the DFT code, 6 runs (123 atoms): 121 to 533 s each on 16 vCPUs (AMD EPYC, Intel Xeon).", "levels of the glass in the DFT code, once with HSE06 and twice with dielectric-dependent PBE0, 6 runs (123 atoms): 465 to 998 s each on 16 vCPUs (AMD EPYC, Intel Xeon).", "melt and quench of the insulator on the channel with PET-MAD, 10 runs (306 atoms): 738 to 1,969 s each on 16 vCPUs (AMD EPYC, Intel Xeon).", "r²SCAN relaxation of the stack in the DFT code, 10 runs (396 atoms): 461 to 1,216 s each on 16 vCPUs (AMD EPYC, Intel Xeon)."]}